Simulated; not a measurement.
{"formula": "LaRuAl3", "space_group": "P6_3/mmc", "property": "orbital make-up of the electronic states", "method": {"name": "r²SCAN, with Löwdin's projections of the states", "program": "our DFT code", "known_error": "In our tests on 61 crystals, our DFT code and VASP agreed within 0.05 eV on a centre and 1 point on a share nine times in ten, but another choice of orbitals often changes a share by 10 to 60% of itself, and typically moves a centre by 0.1 eV, or by 0.3 for an early metal's d and 0.7 for a metal's p."}, "notes": ["Our DFT code projects the states on free atoms' orbitals, made orthogonal by Löwdin's method, and our own script averages over energy, so counts and shares are approximate.", "A shell's centre is the mean energy of the middle 80% of its filled states, over all its element's atoms, and its marks are the means around their 10% and 90% points. Its count includes its share of the bonds, so a formally empty shell has one too.", "Energies are from the Fermi level, and states are counted down to −12 eV, or −17 for La 5d and Al 3p. A shell may have gaps between its marks, so its centre is a mean and needn't be a level. Weight in a distant band can pull a mark far out, and the centre too.", "Densities of states are of both spins, and are converged to about 5%, except beside narrow peaks and in dips. Those at the Fermi level are averaged over about 0.1 eV, so beside a steep edge they take in its tail.", "The rest of the states lies in shells that aren't named, such as most elements' outer s, or in no orbital, as between the atoms. Most metals' empty p shells aren't projected on, so their neighbours' counts and shares take in part of that weight.", "The d shell of La is wide enough to take in part of the neighbours' states, so its weight in the filled states and at the Fermi level can be too high.", "The f shell of La is empty in the free atom, so its count is mixed in from other states, and its weight in the filled states and at the Fermi level depends much on the projection."], "structure": {"cell": {"a": 6.494, "c": 11.167}, "sites": [["La", "2a", 0, 0, 0], ["La", "2c", "1/3", "2/3", 0.25], ["Ru", "4f", "1/3", "2/3", 0.6236], ["Al", "6g", 0.5, 0, 0], ["Al", "6h", 0.8536, 0.7072, 0.25]], "relaxed_in": "r²SCAN", "starting_structure": "a calculated one from the Alexandria database"}, "values": {"filled_shells": {"La 5d": {"electrons_per_atom": 2.4, "centre_eV": -2.54, "lower_mark_eV": -5.7, "upper_mark_eV": -0.6}, "La 4f": {"electrons_per_atom": 0.2, "centre_eV": -1.35, "lower_mark_eV": -4.0, "upper_mark_eV": -0.2}, "Ru 4d": {"electrons_per_atom": 7.7, "centre_eV": -2.9, "lower_mark_eV": -4.6, "upper_mark_eV": -1.2}, "Al 3p": {"electrons_per_atom": 1.9, "centre_eV": -2.81, "lower_mark_eV": -5.9, "upper_mark_eV": -0.7}}, "states_at_the_fermi_level_per_eV_per_atom": 0.22, "mean_states_per_eV_per_atom_in_ranges_from_the_fermi_level": {"−1.5 to 0 eV": 0.47, "−0.3 to 0 eV": 0.34, "0 to 0.3 eV": 0.21, "0 to 1.5 eV": 0.5}, "shares_at_the_fermi_level_percent": {"La 5d": 35, "Ru 4d": 27, "Al 3p": 25, "La 4f": 5, "the rest": 9}, "states_at_the_fermi_level_per_eV_per_atom_of_its_element": {"La 5d": 0.37, "La 4f": 0.049, "Ru 4d": 0.29, "Al 3p": 0.091}}, "ground_state": {"method": "r²SCAN", "program": "our DFT code", "energy_above_hull_meV_per_atom": 76, "magnetic_order": "none"}, "notes_on_the_results": {"notes": ["Within 1.5 eV of the Fermi level the density of states, per eV and atom and averaged over about 0.1 eV, is highest (0.91) at the upper end of that range. Within 1.5 eV of the Fermi level it is lowest (0.20) at +0.10 eV."]}, "run_times": {"this_property": ["Our DFT code, r²SCAN single point with density of states (20 atoms, 196 k-points, 864-point k-mesh for the density of states): 35 s on 16 vCPUs (Intel Xeon)."]}}